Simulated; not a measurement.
{"series": "Ta adatoms at steps of Ir", "what_changes": "the step", "about": "These values are gathered from the members' own records, and the series may have further members that aren't given here. A pair of members is compared in the methods that have both. The methods disagree on it if two put it in opposite orders, each by more than any stated margin, and it's otherwise too close to tell if one is within that margin. Signs are counted likewise. A percentage is null where the mean size is within the margin. Agreement between methods doesn't show that they're right.", "quantities": [{"quantity": "barrier for hopping along the step's foot, in eV", "methods_and_checks": ["Plane-wave PAW in the DFT code. Sites and paths were searched on a learned potential that was corrected to each member's first method, and were converged in every semilocal one, while any hybrid's values are single points. The steps lie only four to six rows apart, and wider terraces weren't tried. That, the slab's thinness and its k-mesh can each move a small value by a large part of itself. A barrier for hopping is the highest saddle on the lowest route that was found from the adatom's lowest site to a copy of it, less that site's energy. Against 5 measured barriers along steps, r²SCAN+rVV10's median error is 35% (0.27 eV), and against 10 measured Ehrlich–Schwoebel barriers it is 0.15 eV (120% of their mean size), with 0.68 eV the worst. PBEsol's are 39% and 136%, and RPBE's 30% and 98%. Always guessing the median measured value would err by 18% and 0.05 eV (44%), so both miss our marks. It was noticed afterwards that one measured descent probably counts from a trap at the step's brink. Counted so, r²SCAN+rVV10's median error falls to 0.10 eV (85%), which still misses. Real steps have kinks, at which descent can be easier."], "members": [{"member": "a B step (with a triangular microfacet) of Ir(111)", "note": "Its own record lists a doubt.", "r²SCAN+rVV10": 0.917, "PBEsol": 0.867, "RPBE": 0.78}, {"member": "a close-packed step of Ir(100)", "r²SCAN+rVV10": 1.047, "PBEsol": 1.023, "RPBE": 0.973}, {"member": "an A step (with a square microfacet) of Ir(111)", "r²SCAN+rVV10": 1.022, "PBEsol": 1.014, "RPBE": 0.974}], "agreement": {"margin": 0.02, "all methods": {"on_each_member's_sign": {"agree": 3, "disagree": 0}, "on_each_pair's_order": {"agree": 2, "disagree": 0, "too_close_to_tell": 1}}, "PBEsol against r²SCAN+rVV10": {"on_each_member's_sign": {"agree": 3, "disagree": 0}, "on_each_pair's_order": {"agree": 2, "disagree": 0, "too_close_to_tell": 1}, "mean_difference": -0.0273, "mean_absolute_difference_as_percent_of_the_mean_size": 2.7, "mean_absolute_difference_in_changes_between_members_as_percent_of_their_mean_size": 32.3}, "RPBE against r²SCAN+rVV10": {"on_each_member's_sign": {"agree": 3, "disagree": 0}, "on_each_pair's_order": {"agree": 2, "disagree": 0, "too_close_to_tell": 1}, "mean_difference": -0.0863, "mean_absolute_difference_as_percent_of_the_mean_size": 8.7, "mean_absolute_difference_in_changes_between_members_as_percent_of_their_mean_size": 68.5}}}, {"quantity": "Ehrlich–Schwoebel barrier, by a hop, in eV", "methods_and_checks": ["Plane-wave PAW in the DFT code. Sites and paths were searched on a learned potential that was corrected to each member's first method, and were converged in every semilocal one, while any hybrid's values are single points. The steps lie only four to six rows apart, and wider terraces weren't tried. That, the slab's thinness and its k-mesh can each move a small value by a large part of itself. An Ehrlich–Schwoebel barrier is the descent's saddle less that of the terrace's hop. Against 5 measured barriers along steps, r²SCAN+rVV10's median error is 35% (0.27 eV), and against 10 measured Ehrlich–Schwoebel barriers it is 0.15 eV (120% of their mean size), with 0.68 eV the worst. PBEsol's are 39% and 136%, and RPBE's 30% and 98%. Always guessing the median measured value would err by 18% and 0.05 eV (44%), so both miss our marks. It was noticed afterwards that one measured descent probably counts from a trap at the step's brink. Counted so, r²SCAN+rVV10's median error falls to 0.10 eV (85%), which still misses. Real steps have kinks, at which descent can be easier."], "members": [{"member": "a B step (with a triangular microfacet) of Ir(111)", "note": "Its own record lists a doubt.", "r²SCAN+rVV10": 0.605, "PBEsol": 0.531, "RPBE": 0.507}, {"member": "a close-packed step of Ir(100)"}, {"member": "an A step (with a square microfacet) of Ir(111)", "r²SCAN+rVV10": 0.741, "PBEsol": 0.693, "RPBE": 0.627}]}, {"quantity": "Ehrlich–Schwoebel barrier, by exchange, in eV", "methods_and_checks": ["Plane-wave PAW in the DFT code. Sites and paths were searched on a learned potential that was corrected to each member's first method, and were converged in every semilocal one, while any hybrid's values are single points. The steps lie only four to six rows apart, and wider terraces weren't tried. That, the slab's thinness and its k-mesh can each move a small value by a large part of itself. An Ehrlich–Schwoebel barrier is the descent's saddle less that of the terrace's hop. Against 5 measured barriers along steps, r²SCAN+rVV10's median error is 35% (0.27 eV), and against 10 measured Ehrlich–Schwoebel barriers it is 0.15 eV (120% of their mean size), with 0.68 eV the worst. PBEsol's are 39% and 136%, and RPBE's 30% and 98%. Always guessing the median measured value would err by 18% and 0.05 eV (44%), so both miss our marks. It was noticed afterwards that one measured descent probably counts from a trap at the step's brink. Counted so, r²SCAN+rVV10's median error falls to 0.10 eV (85%), which still misses. Real steps have kinks, at which descent can be easier."], "members": [{"member": "a B step (with a triangular microfacet) of Ir(111)", "note": "Its own record lists a doubt.", "r²SCAN+rVV10": -0.027, "PBEsol": 0.002, "RPBE": -0.009}, {"member": "a close-packed step of Ir(100)"}, {"member": "an A step (with a square microfacet) of Ir(111)", "r²SCAN+rVV10": 0.091, "PBEsol": 0.098, "RPBE": 0.047}]}, {"quantity": "energy at the step's foot, from the terrace, in eV", "methods_and_checks": ["Plane-wave PAW in the DFT code. Sites and paths were searched on a learned potential that was corrected to each member's first method, and were converged in every semilocal one, while any hybrid's values are single points. The steps lie only four to six rows apart, and wider terraces weren't tried. That, the slab's thinness and its k-mesh can each move a small value by a large part of itself. It is negative where the step's foot binds the adatom more strongly than the terrace does. It wasn't checked against measurements."], "members": [{"member": "a B step (with a triangular microfacet) of Ir(111)", "note": "Its own record lists a doubt.", "r²SCAN+rVV10": -1.096, "PBEsol": -1.086, "RPBE": -0.844}, {"member": "a close-packed step of Ir(100)"}, {"member": "an A step (with a square microfacet) of Ir(111)", "r²SCAN+rVV10": -1.636, "PBEsol": -1.601, "RPBE": -1.373}]}, {"quantity": "adsorption energy at the step's foot, in eV", "methods_and_checks": ["Plane-wave PAW in the DFT code. Sites and paths were searched on a learned potential that was corrected to each member's first method, and were converged in every semilocal one, while any hybrid's values are single points. The steps lie only four to six rows apart, and wider terraces weren't tried. That, the slab's thinness and its k-mesh can each move a small value by a large part of itself. An adsorption energy is from the clean slab and the free atom, and is negative where the atom binds. Against 26 measured adsorption energies of metal atoms, nearly all on metals, r²SCAN+rVV10's median error is 26% (0.53 eV; always guessing the measured median gives 15%), and it binds too strongly in 21. That misses our mark of 10%."], "members": [{"member": "a B step (with a triangular microfacet) of Ir(111)", "note": "Its own record lists a doubt.", "r²SCAN+rVV10": -9.479, "PBEsol": -9.949, "RPBE": -8.363}, {"member": "a close-packed step of Ir(100)", "r²SCAN+rVV10": -10.036, "PBEsol": -10.46, "RPBE": -8.885}, {"member": "an A step (with a square microfacet) of Ir(111)", "r²SCAN+rVV10": -10.056, "PBEsol": -10.466, "RPBE": -8.905}], "agreement": {"margin": 0.02, "all methods": {"on_each_member's_sign": {"agree": 3, "disagree": 0}, "on_each_pair's_order": {"agree": 2, "disagree": 0, "too_close_to_tell": 1}}, "PBEsol against r²SCAN+rVV10": {"on_each_member's_sign": {"agree": 3, "disagree": 0}, "on_each_pair's_order": {"agree": 2, "disagree": 0, "too_close_to_tell": 1}, "mean_difference": -0.435, "mean_absolute_difference_as_percent_of_the_mean_size": 4.4, "mean_absolute_difference_in_changes_between_members_as_percent_of_their_mean_size": 10.4}, "RPBE against r²SCAN+rVV10": {"on_each_member's_sign": {"agree": 3, "disagree": 0}, "on_each_pair's_order": {"agree": 2, "disagree": 0, "too_close_to_tell": 1}, "mean_difference": 1.14, "mean_absolute_difference_as_percent_of_the_mean_size": 11.6, "mean_absolute_difference_in_changes_between_members_as_percent_of_their_mean_size": 6.1}}}]}